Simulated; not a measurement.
{"formula": "CuAuSe3S", "space_group": "P2_1/m", "property": "electric field gradients and quadrupole couplings", "method": {"name": "r²SCAN", "program": "dft", "known_error": "These runs use's own PAW data, which differ from the ground state's."}, "notes": ["The gradients are for atoms at rest. Vzz is the tensor's principal value of largest size. A coupling is the size of eQVzz/h, for the isotope's tabulated quadrupole moment Q (Stone, IAEA, INDC(NDS)-0833, 2021). A site's number counts its element's sites in the structure's order.", "Spin–orbit coupling is left out, which can move the gradients at and beside Au. In our tests it moved some heavy elements' by next to nothing, and Bi's in Bi₂Se₃ by over half.", "The remaining notes are on the crystal's structure and ground state.", "r²SCAN puts Cu's and Ag's filled d levels too high, so such a compound's gap is typically 0.6 to 1.1 eV too narrow, and can close."], "structure": {"cell": {"a": 4.494, "b": 7.297, "c": 8.041, "beta": 94.96}, "sites": [["Cu", "2e", 0.4657, 0.25, 0.3482], ["Au", "2a", 0, 0, 0], ["Se", "2e", 0.6512, 0.25, 0.0718], ["Se", "4f", 0.1083, 0.5054, 0.3091], ["S", "2e", 0.5886, 0.25, 0.6279]], "relaxed_in": "r²SCAN", "starting_structure": "a calculated one from the Open Quantum Materials Database"}, "values": {"sites": {"Cu": {"Vzz_1e21_V_per_m2": -2.12, "asymmetry": 0.48, "isotope": "63Cu", "quadrupole_coupling_size_MHz": 11.3, "highest_NQR_line_MHz": 5.86}, "Au": {"Vzz_1e21_V_per_m2": 22.6, "asymmetry": 0.1, "Vzz_axis": "at 88° to its shortest bond (to Se)", "isotope": "197Au", "quadrupole_coupling_size_MHz": 298, "highest_NQR_line_MHz": 149}, "Se1": {"Vzz_1e21_V_per_m2": -30.7, "asymmetry": 0.19}, "Se2": {"Vzz_1e21_V_per_m2": 45.7, "asymmetry": 0.79}, "S": {"Vzz_1e21_V_per_m2": -22.0, "asymmetry": 0.47, "isotope": "33S", "quadrupole_coupling_size_MHz": 36.9, "highest_NQR_line_MHz": 19.1}}}, "ground_state": {"method": "r²SCAN", "program": "dft", "energy_above_hull_meV_per_atom": 39, "magnetic_order": "none"}, "notes_on_the_results": {"notes": ["Among the atoms of Au, Vzz lies along 2 different directions.", "By Löwdin's projections in the DFT code, Au's d orbitals hold 9.48 electrons, and dxy + dx²−y² − (dxz + dyz)/2 − dz² is −0.35, with z along the axis of Vzz. These counts move charge from anions to cations, so they compare only between sites with like neighbours, and to about 0.03 electron. A positive imbalance makes Vzz more positive, but uneven p orbitals, which aren't counted, often outweigh it.", "The gradient at Au is less sure than the known error says. Those of linear gold(I) were 11 to 38% too small, and those of square-planar gold(III) up to 1.9 mm/s off, most of all where the measured one is near zero."]}, "run_times": {"this_property": ["r²SCAN single point with electric field gradients (12 atoms, 160 k-points): 42 s on 4 vCPUs (Intel Xeon).", "r²SCAN single point (12 atoms, 160 k-points): 46 s on 4 vCPUs (AMD EPYC).", "Together these used 5.9 vCPU-minutes."]}}